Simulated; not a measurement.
{"formula": "Rb4La3BiS8", "space_group": "R-3m", "property": "refractive index and optical absorption", "method": {"name": "r²SCAN with spin–orbit coupling, by independent particles, with the shift that would give HSE06's gap without the coupling, and without excitons, local fields or phonons", "program": "dft", "known_error": "In our tests it missed 15 measured gaps of compounds of Tl, Pb or Bi by 0.4 eV on average, mostly too low, and eight refractive indices were 4% too high."}, "notes": ["Each transition is smeared by 0.1 eV, which limits how well an onset is placed.", "r²SCAN misplaces the f levels of La, so the transitions from or to them are unreliable.", "The remaining notes are on the crystal's structure and ground state.", "Without spin–orbit coupling, the gap in r²SCAN+rVV10 of a compound of Pb, Bi or Po can be far wider than the real one, as it is in PbTe and Bi₂Te₃.", "With spin–orbit coupling a gap in r²SCAN+rVV10 is usually too narrow, so it needn't be nearer the real one than the gap without."], "values": {"refractive_index_at_long_wavelengths": 2.28, "electronic_permittivity": 5.18, "refractive_index_at_589_nm": 2.44, "refractive_index_at_589_nm_by_polarisation": {"across c": 2.51, "along c": 2.3}, "birefringence_at_long_wavelengths": 0.152, "birefringence_at_589_nm": 0.21, "abbe_number": 8.7, "onset_of_direct_absorption_at_1_per_μm_eV": 3.06, "onset_above_band_gap_eV": 0.16, "onset_of_direct_absorption_at_10_per_μm_eV": 3.12, "direct_absorption_at_589_nm_per_μm": 0, "efficiency_of_an_ideal_solar_cell_0.5_μm_thick_by_direct_absorption_percent": 3.7}, "structure": {"cell": {"a": 8.513, "c": 22.819}, "sites": [["Rb", "3a", 0, 0, 0], ["Rb", "9e", 0.5, 0, 0], ["La", "9d", 0.5, 0, 0.5], ["Bi", "3b", 0, 0, 0.5], ["S", "6c", 0, 0, 0.2339], ["S", "18h", 0.1647, 0.8353, 0.5672]], "relaxed_in": "r²SCAN+rVV10", "starting_structure": "a calculated one from the Alexandria database"}, "ground_state": {"method": "r²SCAN+rVV10", "program": "dft", "energy_above_hull_meV_per_atom": 0, "magnetic_order": "none"}, "notes_on_the_results": {"notes": ["Every transition is moved up by 0.48 eV, which without the coupling would make the least direct gap 3.63 eV, as in HSE06. The coupling narrows r²SCAN's least direct gap by 0.57 eV, to 2.57 eV, which the shift makes 3.06 eV. It narrows r²SCAN's band gap by 0.41 eV, and the same change turns the 3.31 eV in HSE06 into 2.90 eV. The calculated cell is nearly 4 copies of a smaller one, whose bands it folds together, so the least direct gap here may be an indirect gap of that smaller cell.", "All polarisations reach 1 per μm together, at 3.06 eV.", "Up to 10 eV, the mean ε₂, smoothed by 0.1 eV, has peaks of 3.2 at 3.3 eV, 5.3 at 4.0 eV, 7.0 at 5.3 eV and 5.9 at 7.2 eV.", "Sunlight (AM1.5G) offers 2.5 mA/cm² above the band gap of 2.90 eV, of which a film 500 nm thick on a mirror, with no reflection at its front, absorbs 1.6 by direct transitions. With only the radiative loss of a perfect absorber with that gap, a film's efficiency would be 3.7%.", "Without the coupling, by the same functional and shift, absorption would reach 1 per μm at 3.65 eV, which is 0.34 eV above its band gap of 3.31 eV; the spread between polarisations would be 0.12 eV; the index at 589 nm would be 2.38; the Abbe number would be 12.4; a film's efficiency would be 0.6%."]}, "run_times": {"this_property": ["r²SCAN single point, 2 runs (16 atoms): 10 s (25 k-points) and 22 s (108 k-points) on 4 vCPUs (Intel Xeon).", "r²SCAN single point with band energies (16 atoms, 25 k-points, bands at 36 k-points): 9 s on 16 vCPUs (Intel Xeon).", "r²SCAN single point with band energies (16 atoms, 25 k-points, bands at 24 k-points): 26 s on 4 vCPUs (Intel Xeon).", "HSE06 single point with band energies (16 atoms, 25 k-points, bands at 5 k-points): 28 s on 16 vCPUs (AMD EPYC).", "r²SCAN+SOC single point with band energies (16 atoms, 25 k-points, with a search for the band edges over many further k-points): 35 s on 16 vCPUs (Intel Xeon).", "r²SCAN+SOC single point with independent-particle optics (16 atoms, 4×4×4 k-mesh, 12×12×12 k-mesh for the optics, 372 bands): 22 min on 16 vCPUs (Intel Xeon).", "r²SCAN single point with independent-particle optics (16 atoms, 4×4×4 k-mesh, 12×12×12 k-mesh for the optics, 186 bands): 98 s on 16 vCPUs (Intel Xeon).", "r²SCAN single point with independent-particle optics (16 atoms, 50 k-points, 186 bands, k·p interpolation between the k-points): 2.1 min on 4 vCPUs (Intel Xeon).", "Together these used 6.8 vCPU-hours."]}}